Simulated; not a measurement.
{"formula": "SrCa4Ag2", "space_group": "P2_1/m", "property": "electric field gradients and quadrupole couplings", "method": {"name": "r²SCAN", "program": "dft", "known_error": "In our tests on 74 crystals, 83 quadrupole couplings of various elements lay typically 10% from the measured ones, and within 25% four times in five, though small ones can be far off."}, "notes": ["The gradients are for atoms at rest. Vzz is the tensor's principal value of largest size. A coupling is the size of eQVzz/h, for the isotope's tabulated quadrupole moment Q (Stone, IAEA, INDC(NDS)-0833, 2021). A site's number counts its element's sites in the structure's order."], "caution": "Some of these results are doubtful; see the notes after them.", "values": {"sites": {"Sr": {"Vzz_1e21_V_per_m2": 1.79, "asymmetry": 0.95, "isotope": "87Sr", "quadrupole_coupling_size_MHz": 13.2, "highest_NQR_line_MHz": 2.04}, "Ca1": {"Vzz_1e21_V_per_m2": -1.86, "asymmetry": 0.17, "Vzz_axis": "at 29° to its shortest bond (to Ag)", "isotope": "43Ca", "quadrupole_coupling_size_MHz": 1.84, "highest_NQR_line_MHz": 0.393}, "Ca2": {"Vzz_1e21_V_per_m2": 0.78, "asymmetry": 0.54, "Vzz_axis": "at 89° to its shortest bond (to Ag)", "isotope": "43Ca", "quadrupole_coupling_size_MHz": 0.773, "highest_NQR_line_MHz": 0.161}, "Ca3": {"Vzz_1e21_V_per_m2": 0.99, "asymmetry": 0.62, "Vzz_axis": "at 80° to its shortest bond (to Ag)", "isotope": "43Ca", "quadrupole_coupling_size_MHz": 0.976, "highest_NQR_line_MHz": 0.201}, "Ag1": {"Vzz_1e21_V_per_m2": -3.89, "asymmetry": 0.52}, "Ag2": {"Vzz_1e21_V_per_m2": 3.53, "asymmetry": 0.53}}}, "structure": {"cell": {"a": 8.428, "b": 6.887, "c": 8.972, "beta": 112.07}, "sites": [["Sr", "2e", -0.0017, 0.25, 0.152], ["Ca", "2e", 0.3917, 0.25, 0.0187], ["Ca", "2e", 0.6564, 0.25, 0.7346], ["Ca", "4f", 0.2401, 0.5006, 0.5812], ["Ag", "2e", 0.0193, 0.25, 0.7297], ["Ag", "2e", 0.4144, 0.25, 0.3744]], "relaxed_in": "r²SCAN", "starting_structure": "a calculated one from the Alexandria database"}, "ground_state": {"method": "r²SCAN", "program": "dft", "energy_above_hull_meV_per_atom": 41, "magnetic_order": "none"}, "notes_on_the_results": {"notes": ["At Sr, Ag1 and Ag2, a coarser mesh of k-points may change the gradient by up to a quarter, or by 0.04 × 10²¹ V/m² where it is small.", "Where the asymmetry is near 1, Vzz's sign and axis say little."]}, "run_times": {"this_property": ["r²SCAN single point with electric field gradients, 2 runs (14 atoms): 13 s (180 k-points) and 26 s (400 k-points) on 16 vCPUs (AMD EPYC)."]}}